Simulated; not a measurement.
{"formula": "BaMg4Zn", "space_group": "Pmma", "property": "surface energy and work function", "of": {"face": "(1 0 1)", "termination": "half a plane of Mg, with Ba at 0.90 Å beneath it as cut"}, "method": {"name": "r²SCAN on a slab", "program": "dft", "known_error": "In our r²SCAN tests, work functions were 0.2 eV too low on average and up to 0.7 (37 faces of 16 crystals), and five elements' mean surface energies within 21% of measurement; compounds' are untested."}, "notes": ["The surface stress is rough: in our test on one face of a metal, it went from 0.8 to 1.9 N/m with the mesh and the thickness.", "The cut leaves half of one plane on each side, and a face that ends in a whole plane can have very different values.", "The cut breaks 20.1 Ba–Mg (3.72 to 3.94 Å), 10.9 Mg–Mg (3.18 to 3.34 Å) and 1.8 Mg–Zn (2.68 Å) bonds per nm², for the two new faces together.", "The slab is bare and stoichiometric. A learned potential (PET-OMat) chose its cut and starting positions, from which r²SCAN relaxed it. A reconstruction may have been missed, and no other thickness was tried."], "structure": {"cell": {"a": 8.645, "b": 4.594, "c": 8.233}, "sites": [["Ba", "2e", 0.25, 0, 0.4002], ["Mg", "2a", 0, 0, 0], ["Mg", "2f", 0.25, 0.5, 0.045], ["Mg", "4j", 0.0677, 0.5, 0.724], ["Zn", "2e", 0.25, 0, 0.8077]], "relaxed_in": "r²SCAN", "starting_structure": "a calculated one from the Alexandria database", "slab": {"atoms": 48, "thickness_A": 11.9, "surface_cell": {"a": 9.19, "b": 11.94, "gamma": 90.0}}}, "values": {"surface_energy_J_per_m2": 0.68, "work_function_eV": 2.87, "tensile_surface_stress_averaged_over_directions_N_per_m": 0.7, "outer_atoms_move_out_from_slab_middle_A": {"Mg": -0.18}}, "ground_state": {"method": "r²SCAN", "program": "dft", "energy_above_hull_meV_per_atom": 19, "magnetic_order": "none"}, "notes_on_the_results": {"notes": ["Another cut of this face gives 0.69 J/m², as the mean of its two sides."]}, "run_times": {"this_property": ["The learned potential PET-OMat, first guess at the structure, which DFT may not use (12 atoms): 11 s on 4 vCPUs (AMD EPYC).", "The learned potential PET-OMat, screening and relaxations of candidate slabs, 3 runs (at most 112 atoms): from 37 s (1 face) to 5.1 min (13 faces) on 16 vCPUs, summing to 6.6 min.", "r²SCAN relaxation in a fixed cell, 6 runs (cell with vacuum): from 36 s (24 atoms, 40 k-points, 4 steps) to 2.0 min (48 atoms, 24 k-points, 5 steps) on 16 vCPUs (Intel Xeon), summing to 7.7 min.", "r²SCAN single point, 11 runs: from 19 s (24 atoms, 84 k-points, cell with vacuum) to 2.0 min (48 atoms, 48 k-points, cell with vacuum) on 16 vCPUs, summing to 11 min.", "Together these used 6.6 vCPU-hours.", "These runs were for 6 cuts of its faces together."]}}